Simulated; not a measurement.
{"formula": "Hf2ZrGe", "space_group": "Cmcm", "property": "orbital make-up of the electronic states", "method": {"name": "r²SCAN, with Löwdin's projections of the states", "program": "our DFT code", "known_error": "In our tests on 61 crystals, our DFT code and VASP agreed within 0.05 eV on a centre and 1 point on a share nine times in ten, but another choice of orbitals often changes a share by 10 to 60% of itself, and typically moves a centre by 0.1 eV, or by 0.3 for an early metal's d and 0.7 for a metal's p."}, "notes": ["Our DFT code projects the states on free atoms' orbitals, made orthogonal by Löwdin's method, and our own script averages over energy, so counts and shares are approximate.", "A shell's centre is the mean energy of the middle 80% of its filled states, over all its element's atoms, and its marks are the means around their 10% and 90% points. Its count includes its share of the bonds, so a formally empty shell has one too.", "Energies are from the Fermi level, and states are counted down to −17 eV. A shell may have gaps between its marks, so its centre is a mean and needn't be a level. Weight in a distant band can pull a mark far out, and the centre too.", "Densities of states are of both spins, and are converged to about 5%, except beside narrow peaks and in dips. Those at the Fermi level are averaged over about 0.1 eV, so beside a steep edge they take in its tail.", "The rest of the states lies in shells that aren't named, such as most elements' outer s, or in no orbital, as between the atoms. Most metals' empty p shells aren't projected on, so their neighbours' counts and shares take in part of that weight.", "These states are calculated without spin–orbit coupling, which would split Hf 5d."], "structure": {"cell": {"a": 3.636, "b": 10.734, "c": 8.487}, "sites": [["Hf", "8f", 0, 0.1368, 0.0417], ["Zr", "4c", 0, 0.4384, 0.25], ["Ge", "4c", 0, 0.7338, 0.25]], "relaxed_in": "r²SCAN", "starting_structure": "a calculated one from the Alexandria database"}, "values": {"filled_shells": {"Hf 5d": {"electrons_per_atom": 3.0, "centre_eV": -1.55, "lower_mark_eV": -4.8, "upper_mark_eV": -0.3}, "Zr 4d": {"electrons_per_atom": 3.0, "centre_eV": -1.34, "lower_mark_eV": -3.9, "upper_mark_eV": -0.3}, "Ge 4s": {"electrons_per_atom": 1.3, "centre_eV": -9.04, "lower_mark_eV": -9.8, "upper_mark_eV": -6.0}, "Ge 4p": {"electrons_per_atom": 3.1, "centre_eV": -2.85, "lower_mark_eV": -4.7, "upper_mark_eV": -0.9}}, "states_at_the_fermi_level_per_eV_per_atom": 0.69, "mean_states_per_eV_per_atom_in_ranges_from_the_fermi_level": {"−1.5 to 0 eV": 1.11, "−0.3 to 0 eV": 0.83, "0 to 0.3 eV": 0.64, "0 to 1.5 eV": 0.66}, "shares_at_the_fermi_level_percent": {"Hf 5d": 58, "Zr 4d": 29, "Ge 4p": 5, "Ge 4s": 1, "the rest": 8}, "states_at_the_fermi_level_per_eV_per_atom_of_its_element": {"Hf 5d": 0.79, "Zr 4d": 0.79, "Ge 4s": 0.019, "Ge 4p": 0.13}}, "ground_state": {"method": "r²SCAN", "program": "our DFT code", "energy_above_hull_meV_per_atom": 54, "magnetic_order": "none"}, "notes_on_the_results": {"notes": ["Within 1.5 eV of the Fermi level the density of states, per eV and atom and averaged over about 0.1 eV, is highest (1.78) at −0.75 eV. It stays above half of that from −1.28 to −0.23 eV. Within 1.5 eV of the Fermi level it is lowest (0.42) at +0.60 eV."]}, "run_times": {"this_property": ["Our DFT code, r²SCAN single point with density of states (8 atoms, 500 k-points, 2,888-point k-mesh for the density of states): 49 s on 16 vCPUs (Intel Xeon)."]}}